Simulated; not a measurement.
{"formula": "SbTe", "space_group": "P-3m1", "property": "phonon-limited electrical resistivity", "method": {"name": "An attempt at harmonic phonons and their coupling to the electrons by linear response in r²SCAN, without spin–orbit coupling", "program": "dft", "known_error": "In our tests it gave 0.35 to 1.6 times the measured resistivities of 37 compounds, and typically 0.85 times."}, "notes": ["The run wasn't on the structure given, but on the one to which it relaxes again in r²SCAN without dispersion forces."], "caution": "The crystal's structure or ground state is in some doubt; see the notes after the results.", "structure": {"cell": {"a": 4.296, "c": 24.32}, "sites": [["Sb", "2c", 0, 0, 0.1301], ["Sb", "2d", "1/3", "2/3", 0.2919], ["Sb", "2d", "1/3", "2/3", 0.5315], ["Te", "2c", 0, 0, 0.3619], ["Te", "2d", "1/3", "2/3", 0.0607], ["Te", "2d", "1/3", "2/3", 0.7888]], "relaxed_in": "r²SCAN+rVV10", "starting_structure": "a calculated one from the Materials Project"}, "values": {"resistivity_300K_microohm_cm": null}, "ground_state": {"method": "r²SCAN+rVV10", "program": "dft", "energy_above_hull_meV_per_atom": 2, "magnetic_order": "none"}, "notes_on_the_results": {"notes": ["No value is given. On its mesh of k-points, and without spin–orbit coupling, r²SCAN gives it a gap of about 0.2 eV, so the linear response wasn't started. The crystal may be a semiconductor, or a semimetal whose small pockets that mesh misses.", "The remaining notes are on the crystal's structure and ground state.", "Learned potentials relaxed some other structures of this formula and put them higher, and DFT didn't calculate them, so one may still be lower.", "The ground state's bands, in r²SCAN+rVV10, touch or overlap only slightly, and that functional can close a real gap."]}, "run_times": {"this_property": ["r²SCAN single point (12 atoms, 27 k-points): 7 s on 4 vCPUs (AMD EPYC).", "r²SCAN relaxation, 3 runs (12 atoms): from 8 s (144 k-points, 2 steps) to 12 s (144 k-points, 5 steps) on 16 vCPUs (AMD EPYC), summing to 32 s.", "Together these used 9.0 vCPU-minutes."]}}